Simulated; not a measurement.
{"formula": "Cu4TiSe4", "space_group": "I-42m", "property": "second-order optical susceptibility", "method": {"name": "r²SCAN perturbation theory to third order, for the electrons at low frequency with the ions held", "program": "The DFT code, with our own scripts for the figures over directions", "known_error": "In our tests on CdTe, ZnGeP₂, GaAs and ZnO, whose gaps in r²SCAN are under 1.5 eV, the largest entries were 1.2, 1.2, 1.35 and 3.2 times those measured with infrared light (ZnO's by Zu et al., arXiv:2304.14532), and a smaller entry was far rougher."}, "notes": ["The response has local fields but no excitons, and keeps r²SCAN's own gap, which is about 1.5 eV on its k-mesh, though a mesh can miss the band edges.", "d is half of χ⁽²⁾, in Voigt's notation with x, y and z along a, b and c. Symmetry, and Kleinman's at low frequency, gives the entries that aren't listed, and all change sign in the inverted crystal.", "A powder's d is Kurtz and Perry's root mean square over orientations, which ignores phase matching. The largest d is a size, without its sign.", "Miller's ratio is the powder's d over the cube of the mean linear susceptibility.", "Copper's filled 3d levels lie too high in r²SCAN, which often makes the gap far too narrow, so the electrons' response may be several times too large.", "A direction in square brackets is a lattice vector's.", "The remaining notes are on the crystal's structure and ground state.", "r²SCAN puts Cu's and Ag's filled d levels too high, so such a compound's gap is typically 0.6 to 1.1 eV too narrow, and can close."], "values": {"powder_d_pm_per_V": 96.5, "largest_d_with_pump_and_harmonic_polarised_alike_pm_per_V": 132, "light_polarised_for_that_d": "along [221]", "d_pm_per_V": {"d14": -114}, "refractive_indices_for_light_polarised": {"across c": 3.116, "along c": 3.151}, "miller_ratio_pm_per_V": 0.142}, "structure": {"cell": {"a": 5.627, "c": 11.209}, "sites": [["Cu", "4c", 0, 0.5, 0], ["Cu", "4e", 0, 0, 0.2472], ["Ti", "2a", 0, 0, 0], ["Se", "8i", 0.2506, 0.2506, 0.375]], "relaxed_in": "r²SCAN", "starting_structure": "a calculated one, made by putting other elements into a structure from the Materials Project or the Crystallography Open Database and relaxing it with the learned potential PET-OMat"}, "ground_state": {"method": "r²SCAN", "program": "dft", "energy_above_hull_meV_per_atom": 0, "magnetic_order": "none"}, "run_times": {"this_property": ["r²SCAN DFPT Raman tensors and χ⁽²⁾ with their ground state (9 atoms, 4×4×4 k-mesh, 6×6×6 k-mesh for the density and further k-points of its own for the field's response): 2.0 min on 16 vCPUs (Intel Xeon)."]}}